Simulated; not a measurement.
{"material": "amorphous Sb₅₇Te₄₃", "family": "selector and phase-change alloys", "design": {"base": "Te", "second": "Sb", "second_percent": 57, "third": null, "third_percent": 0, "fourth": null, "fourth_percent": 0}, "nominal_atomic_percent": {"Sb": 57.0, "Te": 43.0}, "method": "One cell of this glass, which learned potentials quenched from the melt and DFT then relaxed. One cell's values scatter about the glass's. The melts were cooled under a load, which was chosen to bring six trial glasses near their measured densities. So fast a quench leaves more disorder than a real glass has, and the composition may really crystallise or unmix. VASP then calculated the cells in r²SCAN+rVV10 at one k-point, without spin. A cell counts as relaxed if no force is over 0.15 eV/Å. A learned potential proposes how the ions follow a strain or a field, and directions in which it slides are pinned. That can leave one cell's modulus a fifth too high. The moduli are Voigt's averages, an upper bound. Neighbours are counted within 0.4 Å of the sum of their covalent radii but not across four-membered rings, and their means are over the atoms. The mean bond length averages each kind of bond's median. The formation energy is from the elements' crystals and molecules, whose runs had their own cutoff and k-meshes, with no correction. The electrons' responses are plain r²SCAN's. The spectrum is of independent electrons on a finer mesh, with the empty bands raised by HSE06's shift. Tauc's line is fitted where α is 100,000 to 400,000 per cm. The index is at 1550 nm, from that spectrum alone. The index leaves out the defects' absorption, below the Tauc gap or under 0.25 eV in r²SCAN. A nearly gapless cell's index can be a fifth from the others'.", "check_against_measurements": {"summary": "Against measurements on chalcogenide films and glasses, this method's mean error, and its root-mean-square error in a change, were: density 3% low and 4% (32 cases, and 1 with no value); Young's modulus 14% low and 20% (32 cases); index 7% high and 11% (18 cases); dielectric constant κ 4% high and 24% (8 cases, and 2 with no value); Tauc gap 22% low and 29% (27 cases). Over amorphous materials of all sorts, they were 1% high and 2% for 50 bond lengths, and 1% high and 13% for 53 coordination numbers. Between like materials the Tauc gap did no better than predicting no change. There were too few cases to judge dielectric constant κ. No formation energy or thermal conductivity was compared.", "properties": {"density": {"bar": "met", "least_change_taken_as_resolved": "10%"}, "Young's modulus": {"bar": "missed, with an error in a change of 20%, against a bar of 13% and 44% for predicting no change", "least_change_taken_as_resolved": "22%"}, "refractive index": {"bar": "missed, with an error in a change of 11%, against a bar of 3.5% and 22% for predicting no change", "least_change_taken_as_resolved": "13%"}, "mean bond length": {"bar": "missed, with an error in a change of 2.7% among films, against a bar of 2% and 22% for predicting no change", "least_change_taken_as_resolved": "4%"}, "mean coordination number": {"bar": "missed, with an error in a change of 13% (15% among films), against a bar of 10% and 69% for predicting no change", "least_change_taken_as_resolved": "17%"}}, "failed": {"Tauc gap, between like materials": "an error in a change of 29%, against a bar of 9% and 24% for predicting no change"}}, "atoms_in_the_cell": {"Sb": 58, "Te": 44}, "density_g_per_cm3": 5.998, "youngs_modulus_gpa": 22.675, "mean_coordination": 2.765, "mean_bond_length_angstrom": 2.9, "formation_energy_ev_per_atom": 0.036, "refractive_index": 5.633, "tauc_gap_ev": 0.452, "bulk_modulus_gpa": 18.848, "shear_modulus_gpa": 8.724, "hse06_gap_between_levels_at_gamma_ev": 0.581, "failures": ["It gave no response to a field. The electrons didn't reach self-consistency."], "structure_from_the_learned_potential": {"cubic_cell_side_angstrom": 15.011, "positions_angstrom": {"Sb": [[5.587, 5.554, 4.708], [8.576, 4.393, 10.654], [2.889, 8.786, 9.798], [7.262, 4.914, 6.938], [10.093, 8.991, 6.258], [11.215, 7.361, 2.794], [13.308, 8.13, 8.793], [14.362, 1.07, 5.104], [1.7, 4.158, 3.222], [11.108, 1.07, 11.638], [2.073, 14.477, 13.683], [4.982, 11.659, 0.034], [3.981, 3.097, 4.82], [2.489, 0.202, 9.473], [7.592, 10.922, 14.039], [8.015, 6.942, 0.606], [13.364, 12.105, 11.845], [1.404, 6.464, 4.938], [5.862, 3.52, 11.103], [3.733, 6.682, 6.609], [13.657, 14.295, 0.452], [4.65, 7.403, 13.334], [9.337, 10.233, 10.236], [13.021, 7.349, 14.133], [8.852, 1.557, 9.907], [6.59, 0.717, 11.444], [3.729, 14.722, 2.286], [3.295, 11.324, 6.444], [0.028, 8.388, 2.819], [5.181, 12.153, 10.452], [5.31, 14.567, 8.892], [10.122, 8.886, 0.561], [14.231, 10.156, 4.968], [0.771, 10.475, 14.128], [14.336, 3.612, 10.023], [6.843, 9.925, 3.698], [5.289, 13.472, 5.778], [9.925, 3.38, 13.02], [7.092, 9.155, 11.804], [2.104, 6.834, 14.708], [8.597, 3.536, 1.992], [14.463, 4.907, 6.449], [10.592, 1.902, 3.275], [2.351, 9.566, 1.5], [7.824, 2.035, 14.53], [5.018, 10.125, 8.434], [7.489, 0.779, 5.792], [3.157, 4.582, 8.599], [11.366, 6.41, 10.116], [0.468, 11.288, 9.756], [10.397, 12.876, 5.759], [13.528, 0.032, 9.037], [3.814, 3.033, 0.031], [14.655, 3.307, 14.294], [11.507, 13.163, 9.873], [9.853, 14.65, 13.802], [0.479, 12.719, 4.354], [2.463, 12.879, 11.123]], "Te": [[11.906, 3.912, 8.633], [1.622, 12.377, 1.759], [0.216, 8.163, 12.521], [0.963, 9.251, 7.005], [7.867, 11.231, 6.112], [8.81, 7.174, 4.311], [9.075, 7.703, 8.777], [9.216, 11.089, 2.085], [5.04, 14.455, 14.508], [14.399, 14.933, 12.451], [12.529, 7.329, 6.17], [13.504, 3.503, 3.988], [5.876, 12.56, 2.81], [4.647, 6.534, 10.27], [13.042, 13.889, 3.384], [6.141, 4.367, 13.946], [5.549, 2.898, 8.027], [11.639, 9.478, 11.692], [11.348, 10.539, 3.913], [0.416, 13.306, 7.733], [12.002, 1.581, 0.575], [12.031, 0.621, 6.668], [3.518, 9.926, 12.492], [0.444, 6.129, 9.206], [1.371, 1.298, 1.196], [5.712, 8.615, 0.839], [10.719, 5.097, 0.913], [8.335, 12.904, 12.104], [12.967, 4.788, 12.384], [14.418, 5.6, 1.055], [13.445, 9.886, 0.775], [3.014, 0.024, 5.2], [11.985, 11.285, 7.702], [3.071, 1.552, 12.028], [11.59, 12.525, 14.511], [9.273, 3.144, 6.007], [8.823, 14.654, 3.509], [8.641, 6.993, 12.801], [0.971, 2.604, 7.324], [2.047, 4.479, 13.067], [4.019, 9.382, 4.541], [8.752, 14.225, 7.874], [5.48, 2.047, 2.625], [3.765, 5.428, 1.657]]}}, "structure_relaxed_by_dft": {"cubic_cell_side_angstrom": 15.196, "positions_angstrom": {"Sb": [[5.592, 5.577, 4.671], [8.822, 4.259, 10.837], [3.048, 8.804, 9.846], [7.404, 5.117, 6.881], [10.001, 9.207, 6.392], [11.307, 7.765, 2.914], [13.612, 8.147, 9.177], [14.385, 1.422, 5.238], [1.773, 4.058, 3.343], [11.19, 1.224, 12.037], [2.335, 14.643, 13.902], [5.084, 11.752, 15.142], [4.066, 3.103, 4.929], [2.851, 0.259, 9.652], [7.737, 11.045, 14.173], [8.129, 7.081, 0.597], [13.815, 12.045, 11.888], [1.386, 6.483, 4.872], [6.032, 3.604, 11.18], [3.736, 6.799, 6.539], [13.808, 14.43, 0.479], [4.613, 7.454, 13.538], [9.393, 10.278, 10.278], [13.162, 7.247, 14.258], [9.222, 1.51, 9.93], [6.921, 0.829, 11.553], [3.778, 14.9, 2.339], [3.07, 11.221, 6.468], [15.103, 8.394, 2.723], [5.417, 12.228, 10.443], [5.703, 14.819, 9.183], [10.158, 9.114, 0.57], [14.36, 10.238, 4.835], [0.683, 10.516, 14.33], [14.643, 3.644, 10.092], [6.785, 10.003, 3.6], [5.45, 13.347, 5.683], [10.071, 3.532, 13.411], [7.208, 9.274, 11.918], [2.098, 6.84, 14.905], [8.424, 3.896, 2.19], [14.485, 5.165, 6.532], [10.247, 2.268, 3.76], [2.264, 9.614, 1.499], [7.948, 2.239, 14.989], [5.053, 10.246, 8.377], [7.355, 0.312, 6.146], [3.355, 4.657, 8.57], [11.482, 6.513, 10.3], [0.772, 11.577, 9.778], [10.957, 13.459, 5.95], [13.817, 0.185, 9.522], [3.812, 3.088, 15.076], [14.656, 3.054, 14.536], [11.879, 13.272, 10.085], [9.946, 14.836, 14.095], [0.409, 12.85, 4.267], [2.77, 13.057, 11.281]], "Te": [[12.21, 4.003, 8.75], [1.64, 12.436, 1.764], [0.202, 8.163, 12.741], [0.891, 9.341, 6.894], [7.818, 11.18, 5.951], [8.96, 7.319, 4.464], [8.752, 7.956, 8.725], [9.249, 11.297, 2.097], [5.194, 14.593, 14.712], [14.81, 14.744, 12.329], [12.747, 7.587, 6.477], [13.368, 3.834, 4.204], [5.898, 12.723, 2.806], [4.745, 6.533, 10.267], [13.169, 14.002, 3.27], [6.216, 4.376, 14.06], [5.751, 3.113, 8.124], [11.647, 9.408, 11.738], [11.44, 10.653, 3.885], [0.443, 13.762, 8.024], [12.298, 1.63, 0.563], [12.13, 0.785, 6.909], [3.498, 9.944, 12.496], [0.56, 6.183, 9.324], [1.283, 1.438, 0.987], [5.655, 8.665, 0.723], [10.69, 5.298, 1.147], [8.403, 13.143, 12.376], [12.997, 5.059, 12.291], [14.444, 5.42, 0.971], [13.564, 9.992, 0.733], [3.161, 14.994, 5.198], [12.305, 11.645, 7.823], [3.115, 1.598, 12.21], [11.798, 12.74, 14.496], [9.514, 3.35, 6.302], [8.907, 14.96, 3.83], [8.586, 7.016, 12.974], [0.78, 2.615, 7.392], [2.053, 4.527, 13.243], [4.009, 9.429, 4.504], [8.867, 13.837, 7.889], [5.549, 1.967, 2.74], [3.719, 5.344, 1.679]]}}, "run_times": ["melt and quench on a learned NEP in LAMMPS, and an anneal on PET-MAD-S 1.6, 6 runs (98 to 102 atoms): 632 to 1,019 s each on 4 vCPUs (AMD EPYC, Intel Xeon).", "r²SCAN+rVV10 relaxation in VASP, 6 runs (98 to 102 atoms): 863 to 1,733 s each on 16 vCPUs (AMD EPYC, Intel Xeon).", "r²SCAN response to a field in VASP, with no result, 3 runs: 85 to 3,987 s each on 16 vCPUs (AMD EPYC, Intel Xeon).", "r²SCAN+rVV10 elastic constants in VASP, 6 runs (98 to 102 atoms): 1,463 to 2,861 s each on 16 vCPUs (AMD EPYC, Intel Xeon).", "HSE06 levels in VASP, 4 runs (98 to 102 atoms): 159 to 315 s each on 16 vCPUs (AMD EPYC, Intel Xeon).", "r²SCAN optical spectrum in VASP, 4 runs (98 to 102 atoms): 394 to 670 s each on 16 vCPUs (AMD EPYC, Intel Xeon).", "r²SCAN response to a field in VASP (98 atoms): 11,306 s on 16 vCPUs (Intel Xeon)."]}